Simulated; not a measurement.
{"formula": "C6H10CuN2O6S", "space_group": "P-1", "property": "Bader charges", "method": {"name": "r²SCAN+rVV10, with Bader's analysis of the density", "program": "our DFT code", "known_error": "In our tests on over 100 crystals, our DFT code's and VASP's mean charges of an element differed by 0.01 e in the median, and by about 0.3 e at most, in perchlorates, where our DFT code's match a calculation with all the electrons."}, "notes": ["Sites are numbered by element in the order of the structure's list, and are given only where an element's atoms differ by 0.05 e or more.", "A Bader charge is not an oxidation state: in a salt it's usually smaller, and in an alloy it also counts how the atoms share the space.", "Our own script averages the atoms' charges, and gives any maximum of the density on a bond between two like atoms of a non-metal or metalloid to those atoms.", "The remaining notes are on the crystal's structure and ground state.", "r²SCAN binds monovalent Cu in oxides too weakly against divalent Cu and the metal, by about 0.1 eV for each Cu atom in our test against measurement. So it makes Cu₂O unstable against CuO and Cu, though the real one is stable.", "Without a U, the gap in r²SCAN+rVV10 of a compound with moments on an open d shell can be several times too narrow.", "r²SCAN+rVV10 can choose the wrong magnetic order, or give one to a crystal that really has none."], "structure": {"cell": {"a": 6.384, "b": 7.17, "c": 12.41, "alpha": 82.41, "beta": 79.81, "gamma": 66.75}, "sites": [["N", "2i", 0.0509, 0.2713, 0.0431], ["N", "2i", 0.2038, 0.6445, 0.0851], ["H", "2i", 0.0736, 1.0157, 0.7469], ["H", "2i", 0.0842, 0.6179, 0.1458], ["H", "2i", 0.1752, 0.2989, -0.0152], ["H", "2i", 0.1865, 0.2195, 0.1912], ["H", "2i", 0.191, 0.7489, 0.7348], ["H", "2i", 0.2446, -0.0029, 0.1237], ["H", "2i", 0.2615, 0.8739, 0.4583], ["H", "2i", 0.3536, 0.6466, 0.1038], ["H", "2i", 0.4812, 0.3676, 0.7162], ["H", "2i", 0.5308, 0.1171, 0.3819], ["Cu", "2i", 0.0627, 0.4461, 0.5952], ["C", "2i", 0.115, 0.1469, 0.1437], ["C", "2i", 0.1056, 0.8682, 0.7917], ["C", "2i", 0.1383, 0.7235, 0.9892], ["C", "2i", 0.1832, 0.7597, 0.4696], ["C", "2i", 0.3486, 0.3502, 0.783], ["C", "2i", 0.3695, 0.2351, 0.4164], ["O", "2i", 0.0892, 0.7489, 0.391], ["O", "2i", 0.1612, 0.3647, 0.7558], ["O", "2i", 0.1994, 0.6543, 0.5594], ["O", "2i", 0.236, 0.3445, 0.3496], ["O", "2i", 0.3391, 0.2424, 0.519], ["O", "2i", 0.3958, 0.3189, 0.8792], ["S", "2i", 0.2949, 0.8353, 0.893]], "relaxed_in": "r²SCAN+rVV10", "starting_structure": "a measured one from the Crystallography Open Database"}, "values": {"mean_charges_e": {"N": -1.33, "H": 0.22, "Cu": 1.2, "C": 1.08, "O": -1.23, "S": 0.18}, "charges_of_unlike_sites_e": {"N1": -1.3, "N2": -1.36, "H1": 0.11, "H2": 0.53, "H3": 0.53, "H4": 0.09, "H5": 0.08, "H6": 0.06, "H7": 0.1, "H8": 0.53, "H9": 0.06, "H10": 0.1, "C1": 0.36, "C2": -0.11, "C3": 1.14, "C4": 1.7, "C5": 1.71, "C6": 1.7, "O1": -1.21, "O2": -1.28, "O3": -1.21, "O4": -1.21, "O5": -1.21, "O6": -1.27}, "mean_basin_volumes_Å3": {"N": 14.5, "H": 5.0, "Cu": 9.2, "C": 7.0, "O": 15.9, "S": 26.1}}, "ground_state": {"method": "r²SCAN+rVV10", "program": "our DFT code", "energy_above_hull_meV_per_atom": 202, "magnetic_order": "antiferromagnetic"}, "notes_on_the_results": {"notes": ["The remaining notes are on the crystal's structure and ground state.", "Its volume ends 7% smaller than in the measured structure from which it began. The calculation leaves out thermal and zero-point expansion."]}, "run_times": {"this_property": ["Our DFT code, r²SCAN+rVV10 single point with Bader charges (52 atoms, 90 k-points, spin-polarised): 2.2 min on 16 vCPUs (AMD EPYC)."]}}